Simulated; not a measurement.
{"formula": "Sr3Al2Ge2", "space_group": "Immm", "property": "Seebeck coefficient against doping and temperature", "of": {"carriers": "holes"}, "method": {"name": "Boltzmann equation at a constant relaxation time, on HSE06's bands with spin–orbit coupling, as our own script fitted them to its levels and r²SCAN's", "program": "The DFT code and BoltzTraP2 26.3.1", "known_error": "In our tests on five undoped semimetals at 300 K, it had the wrong sign in two, and missed the measured coefficients by 8 to 79 μV/K, while it gave another, Fe₂VAl, a false gap of about 1 eV. In later tests with the DFT code on ScAs and WSi₂, whose bands overlap by over 1 eV, it had the right signs, and missed their small coefficients by up to 7 μV/K. Our only test on a doped crystal whose bands overlap by over 0.1 eV in r²SCAN was Cu₃SbSe₄, which is really a semiconductor, and there it missed measured coefficients by up to 370 μV/K. Our checks add no k-points between the lines that a note describes, so a value can occasionally be off by several times what they show, above all where many bands cross near an edge, as in a supercell."}, "notes": ["Each mass is that of one parabolic band with as many holes and the same conductivity or Seebeck coefficient. Those are of the holes alone, and count the undoped crystal's own among them. The Seebeck mass is null where no such band was found.", "The values without an axis are for grains of all orientations side by side.", "While one sign of carrier conducts, the coefficient depends on how the relaxation time changes with energy, and not on its length. The second set of values has scattering in proportion to the density of states, which in doped crystals missed measurements by more, nearly always falling short, and sometimes had the wrong sign. Among undoped semimetals it had the measured sign in CoSi, NbP, NbAs, TaAs and ScAs, but on r²SCAN's bands not in Fe₂VAl.", "Doping only moves the Fermi level in the static crystal's bands, which is crude at 10²¹ per cm³. Phonon drag and polarons are left out, and whether the crystal can be so doped or so heated isn't calculated."], "caution": "Some of these results are doubtful; see the notes after them.", "values": {"net_doping_per_cm3": [1e+18, 1e+19, 1e+20, 1e+21], "seebeck_coefficient_microvolt_per_K": {"300 K": [-1, -1, -2, -6], "600 K": [-3, -3, -4, -8], "900 K": [-6, -6, -6, -10]}, "seebeck_coefficient_with_scattering_by_density_of_states_microvolt_per_K": {"300 K": [-14, -14, -14, 9], "600 K": [-9, -9, -9, 9], "900 K": [-3, -3, -3, 5]}, "seebeck_coefficient_by_axis_microvolt_per_K": {"a": {"300 K": [-8, -8, -9, -14], "600 K": [-15, -15, -16, -21], "900 K": [-21, -21, -22, -27]}, "b": {"300 K": [7, 7, 7, 3], "600 K": [12, 11, 11, 5], "900 K": [14, 13, 13, 6]}, "c": {"300 K": [-10, -10, -11, -27], "600 K": [-23, -23, -24, -40], "900 K": [-39, -39, -39, -45]}}, "conductivity_over_relaxation_time_1e18_per_ohm_m_s": {"300 K": [130, 130, 130, 120], "600 K": [120, 120, 120, 120], "900 K": [120, 120, 120, 120]}, "conductivity_over_relaxation_time_by_axis_1e18_per_ohm_m_s": {"a": {"300 K": [200, 200, 190, 160], "600 K": [190, 190, 190, 160], "900 K": [190, 190, 190, 160]}, "b": {"300 K": [170, 170, 170, 190], "600 K": [170, 170, 170, 180], "900 K": [170, 170, 170, 180]}, "c": {"300 K": [12, 12, 12, 9.3], "600 K": [12, 12, 12, 9.1], "900 K": [12, 12, 11, 9.1]}}, "undoped_seebeck_coefficient_microvolt_per_K": {"300 K": -1, "600 K": -3, "900 K": -6}, "undoped_seebeck_coefficient_with_scattering_by_density_of_states_microvolt_per_K": {"300 K": -14, "600 K": -9, "900 K": -3}, "undoped_seebeck_coefficient_by_axis_microvolt_per_K": {"a": {"300 K": -8, "600 K": -15, "900 K": -21}, "b": {"300 K": 7, "600 K": 12, "900 K": 14}, "c": {"300 K": -10, "600 K": -23, "900 K": -39}}, "undoped_conductivity_over_relaxation_time_1e18_per_ohm_m_s": {"300 K": 130, "600 K": 120, "900 K": 120}, "undoped_conductivity_over_relaxation_time_by_axis_1e18_per_ohm_m_s": {"a": {"300 K": 200, "600 K": 190, "900 K": 190}, "b": {"300 K": 170, "600 K": 170, "900 K": 170}, "c": {"300 K": 12, "600 K": 12, "900 K": 12}}, "undoped_carriers_of_each_sign_per_cm3": {"300 K": 2.1e+21, "600 K": 2.1e+21, "900 K": 2.1e+21}, "fermi_level_below_the_valence_band_top_eV": {"300 K": [0.83, 0.83, 0.84, 0.94], "600 K": [0.83, 0.83, 0.84, 0.94], "900 K": [0.83, 0.83, 0.84, 0.95]}, "conductivity_mass_in_electron_masses": {"300 K": [0.85, 0.86, 0.86, 0.94], "600 K": [0.86, 0.86, 0.87, 0.95], "900 K": [0.86, 0.86, 0.87, 0.97]}, "seebeck_mass_in_electron_masses": {"300 K": [null, null, null, null], "600 K": [0.2, 0.2, 0.19, 0.15], "900 K": [0.18, 0.18, 0.17, 0.14]}, "overlap_of_these_bands_eV": 1.59}, "structure": {"cell": {"a": 4.234, "b": 4.87, "c": 19.234}, "sites": [["Sr", "2a", 0, 0, 0], ["Sr", "4j", 0.5, 0, 0.1844], ["Al", "4i", 0, 0, 0.4336], ["Ge", "4j", 0.5, 0, 0.3595]], "relaxed_in": "r²SCAN", "starting_structure": "a calculated one from the Materials Project"}, "ground_state": {"method": "r²SCAN", "program": "dft", "energy_above_hull_meV_per_atom": 0, "magnetic_order": "none"}, "notes_on_the_results": {"notes": ["The bands are r²SCAN's, corrected by a fit to HSE06's own levels at 52 k-points. Near the edges the fit misses a point that is left out of it by about 6 meV, on average.", "The bands have an overlap of 1.59 eV, against an overlap of 1.44 eV in r²SCAN with spin–orbit coupling. A narrow gap or an overlap can change much with the method, and these results with it.", "Within 0.3 eV of their top, the valence bands have maxima at a point near k = (0.2, 0, 0.01) (2 valleys). Here k is in the reciprocal axes of the conventional cell. Valleys with a barrier of under 15 meV between them count as one. Where two bands cross, the interpolation can make the crossing look like a valley.", "The sums count the calculated bands' states within 1.2 eV of the band edges, with BoltzTraP2's limit on the Fermi function's argument (fd._FD_XMAX) set to 60. For the second set, our script finds the mean squared velocity at each energy in bins of 0.005 meV, on up to eight randomly shifted k-meshes.", "BoltzTraP2 interpolated the bands from 2,163 k-points that symmetry leaves distinct, and misses further points in and around the overlap by about 1 meV. The crystal's lattice planes lie up to 9.6 Å apart, so each k-point near a band edge was put on a line of 16 across the zone, at right angles to those planes. As a check, the sums were repeated with lines of half as many, and with a Fourier series that is smoother from one line to the next, and on a coarser mesh of the interpolated bands, each time with other random shifts. That changes the given tables of Seebeck coefficients and conductivities by 1% or less, with a coefficient's size taken as at least 86 μV/K and at most 500.", "If the real crystal has a gap, even HSE06 may leave it too narrow or closed, since the structure was relaxed without one, which can move the bonds that set it.", "The undoped crystal's own electrons and holes change the coefficient by 10 μV/K or more up to 10²⁰ per cm³ at 300 K, up to 10²¹ at 600 K and up to 10²¹ at 900 K, and the second set's often at heavier doping and lower temperature too. Those values, of which some even have their sign reversed, hang on the overlap, and on giving electrons and holes the same relaxation time.", "The undoped values hang on the overlap, and the coefficient above all on the assumption that electrons and holes have the same relaxation time.", "No doping that was calculated gives the coefficient the carriers' own sign, so they have no power factor."]}, "run_times": {"this_property": ["r²SCAN+SOC single point with band energies, 19 runs (7 atoms, 320 k-points): from 14 s (bands at 27 k-points) to 77 s (bands at 173 k-points) on 16 vCPUs, summing to 14 min.", "Gaussian-process model of a hybrid's correction to the bands, 3 runs: 1 to 2 s each on 4 vCPUs (Intel Xeon), summing to 4 s.", "HSE06+SOC single point with band energies, 2 runs (7 atoms, 35 k-points, light settings): 6.5 min (bands at 18 k-points) and 8.3 min (bands at 22 k-points) on 16 vCPUs (AMD EPYC).", "BoltzTraP2, band interpolation and Boltzmann transport, 2 runs (7 atoms, 11 bands, 2,163 irreducible k-points): 2.8 to 2.9 min each on 16 vCPUs (AMD EPYC).", "BoltzTraP2, band interpolation and Boltzmann transport, 2 runs (7 atoms, 11 bands): 71 s (2,163 irreducible k-points) and 1.8 min (1,674 irreducible k-points) on 4 vCPUs (AMD EPYC).", "BoltzTraP2, band interpolation and search for valleys (7 atoms, 11 bands, 789 irreducible k-points): 39 s on 4 vCPUs (AMD EPYC).", "Together these used 9.4 vCPU-hours."]}}